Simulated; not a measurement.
{"formula": "C8H8O6Zn", "space_group": "C2/c", "property": "Bader charges", "method": {"name": "r²SCAN+rVV10, with Bader's analysis of the density", "program": "our DFT code", "known_error": "In our tests on over 100 crystals, our DFT code's and VASP's mean charges of an element differed by 0.01 e in the median, and by about 0.3 e at most, in perchlorates, where our DFT code's match a calculation with all the electrons."}, "notes": ["Sites are numbered by element in the order of the structure's list, and are given only where an element's atoms differ by 0.05 e or more.", "A Bader charge is not an oxidation state: in a salt it's usually smaller, and in an alloy it also counts how the atoms share the space.", "Our own script averages the atoms' charges, and gives any maximum of the density on a bond between two like atoms of a non-metal or metalloid to those atoms.", "The remaining notes are on the crystal's structure and ground state.", "The gap in r²SCAN+rVV10 is typically 20 to 30% too narrow, by our tests."], "structure": {"cell": {"a": 14.663, "b": 4.924, "c": 12.029, "beta": 103.43}, "sites": [["Zn", "4e", 0, 0.0371, 0.25], ["H", "8f", 0.0578, 0.2427, 0.5846], ["H", "8f", 0.0807, 0.4061, 0.7047], ["H", "8f", 0.1103, 0.3222, 0.0785], ["H", "8f", 0.2323, -0.0036, 0.1718], ["C", "8f", 0.1105, 0.3597, 0.3955], ["C", "8f", 0.1726, 0.2951, 0.0462], ["C", "8f", 0.1822, 0.4376, 0.9492], ["C", "8f", 0.2403, 0.1093, 0.0973], ["O", "8f", 0.0575, 0.2349, 0.6672], ["O", "8f", 0.0562, 0.2512, 0.4485], ["O", "8f", 0.1059, 0.2991, 0.2903]], "relaxed_in": "r²SCAN+rVV10", "starting_structure": "a measured one from the Crystallography Open Database"}, "values": {"mean_charges_e": {"Zn": 1.41, "H": 0.37, "C": 0.4, "O": -1.27}, "charges_of_unlike_sites_e": {"H1": 0.67, "H2": 0.64, "H3": 0.09, "H4": 0.1, "C1": 1.67, "C2": -0.01, "C3": -0.04, "C4": -0.02}, "mean_basin_volumes_Å3": {"Zn": 10.4, "H": 3.7, "C": 9.6, "O": 15.7}}, "ground_state": {"method": "r²SCAN+rVV10", "program": "our DFT code", "energy_above_hull_meV_per_atom": 126, "magnetic_order": "none"}, "run_times": {"this_property": ["Our DFT code, r²SCAN+rVV10 single point with Bader charges (46 atoms, 108 k-points): 27 s on 16 vCPUs (AMD EPYC)."]}}